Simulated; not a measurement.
{"formula": "Ag3Cu3P2S8", "space_group": "P1", "property": "point defect", "of": {"defect": "Mn on Cu's site", "site": ["Cu", "1a", 0.4877, 0.8577, 0.7512]}, "method": {"name": "r²SCAN supercell at one k-point, searched from several starting structures in PBEsol, corrected for its size, and set against HSE06's band edges", "program": "VASP 6.6.1, with our DFT code for the band edges and the permittivity, and pydefect 0.10.1 for the correction", "known_error": "Twenty-nine levels of Ti to Cu, nearly all in tetrahedral semiconductors, were 0.2 eV from measured ones on average, but both in gaps of over 3.5 eV were 0.8 too high; formation energies were 0.5 eV off for Schottky and Frenkel pairs, nearly all in halides, and a like calculation of neutral oxygen vacancies was 0.8 eV off."}, "notes": ["The remaining notes are on the crystal's structure and ground state.", "r²SCAN puts Cu's and Ag's filled d levels too high, so such a compound's gap is typically 0.6 to 1.1 eV too narrow, and can close."], "caution": "Some of these results are doubtful; see the notes after them.", "structure": {"cell": {"a": 6.261, "b": 6.365, "c": 7.705, "alpha": 89.59, "beta": 89.63, "gamma": 89.48}, "sites": [["Ag", "1a", 0, 0, 0], ["Ag", "1a", 0.0079, 0.474, 0.7398], ["Ag", "1a", 0.4834, 0.2983, 0.4914], ["Cu", "1a", 0.0023, 0.4863, 0.2464], ["Cu", "1a", 0.4877, 0.8577, 0.7512], ["Cu", "1a", 0.494, 0.8416, 0.2468], ["P", "1a", 0.4944, 0.3482, 0.0019], ["P", "1a", 0.9805, 0.974, 0.4919], ["S", "1a", 0.313, 0.9351, 0.4967], ["S", "1a", 0.3624, 0.5026, 0.2161], ["S", "1a", 0.4001, 0.0326, 1.0012], ["S", "1a", 0.4005, 0.5022, 0.7772], ["S", "1a", 0.821, 0.363, 0.0141], ["S", "1a", 0.8521, 0.8471, 0.7159], ["S", "1a", 0.859, 0.8161, 0.278], ["S", "1a", 0.8894, 0.2846, 0.4752]], "relaxed_in": "r²SCAN", "starting_structure": "a calculated one from the Materials Project"}, "values": {"host_band_gap_eV": 2.33, "stable_charges": [1, 0, -2], "transition_levels": [{"charges": "+1/0", "above_valence_band_eV": 1.62, "below_conduction_band_eV": 0.71}, {"charges": "0/-2", "above_valence_band_eV": 2.17, "below_conduction_band_eV": 0.16}], "formation_energy_with_fermi_level_at_valence_band_top_eV": {"+1": -0.17, "0": 1.45, "-1": 3.73, "-2": 5.8, "-3": 8.94}, "formation_energy_with_fermi_level_in_mid_gap_eV": 1.0, "growth_for_these_energies": {"favours_the_defect": "most", "chemical_potentials_from_elements_at_0_K_eV": {"Mn": -1.75, "Cu": -0.29}, "in_equilibrium_with": ["the phases into which the crystal would decompose, in its place", "elemental Ag", "solid Ag₃PS₄ from the Materials Project", "solid AgCu₂PS₄ from the Materials Project", "solid MnS from the Materials Project", "solid Ag₂MnP₂S₆ (structure by analogy)"]}, "unpaired_electrons": {"+1": 5, "0": 4, "-2": 4}, "capture_of_a_carrier": {"charge_before": 0, "captures": "hole", "zero_phonon_line_eV": 1.62, "relaxation_energy_eV": null, "mean_phonon_energy_meV": null, "huang_rhys_factor": null, "classical_barrier_to_nonradiative_capture_eV": null, "emission_peak_if_radiative_eV": null, "emission_width_at_300_K_eV": null}}, "ground_state": {"method": "r²SCAN", "program": "our DFT code", "energy_above_hull_meV_per_atom": 6, "magnetic_order": "none"}, "notes_on_the_results": {"notes": ["Charges from +4 to −4 were calculated, in a supercell of 64 atoms whose images lie 11.8 Å apart. There, at one mean-value k-point, away from Γ, VASP relaxed 58 defect structures with PBEsol, and then, with r²SCAN, the best at each charge that the defect held. A relaxation stops, often at its first step in the second functional, once it is predicted to gain under 4 meV more in the first or 8 meV in the second, and that gain is counted. One that runs out of steps may have up to 50 meV left. The size correction (after Kumagai and Oba) uses a static permittivity of 9.3 to 9.9 by axis. Of three sites it is on the one that is lowest at a charge of +4, by 0.03 and 0.06 eV in PBEsol. Its other charges were started only there, and on another site its levels may differ.", "Aligned by the mean electrostatic potential, HSE06's valence-band top lies 0.65 eV below r²SCAN's, and its conduction-band bottom 0.22 eV above r²SCAN's, whose gap is 1.47 eV with the supercell's settings. Unless it is said below, a deep level stays put while those edges move, so its depth changes by that edge's shift.", "The level (0/−2) takes more than one electron at once (negative U), and there the charge −1 lies 0.11 eV higher.", "At a charge of +1, with five unpaired electrons and 95% of the atoms' spin on one Mn, it has 4 S at 2.41 to 2.44 Å, where Cu had 4 S at 2.29 to 2.34 Å. At a charge of 0, with four unpaired electrons and 90% of the atoms' spin on one Mn, it has 4 S at 2.25 to 2.44 Å, where Cu had 4 S at 2.29 to 2.34 Å. At a charge of −2, with four unpaired electrons and 88% of the atoms' spin on one Mn, it has 4 S at 2.28 to 2.43 Å, where Cu had 4 S at 2.29 to 2.34 Å, and lies 0.3 Å off the site, and one S atom has moved 1.3 Å off its site.", "These energies put the crystal 6 meV per atom above its competing phases of other formulas, which is within the functional's error, so it is taken as level with them, which narrows the chemical potentials' range or fixes them.", "At a charge of 0 the defect can capture a hole from the valence-band top, which frees 1.62 eV. The energy that the atoms then give to phonons is too sensitive to the small forces that were left on the initial structure, so it isn't given, and nor is what follows from it. Any error in HSE06's gap passes into these energies. Transitions within Mn's own d or f shells weren't calculated.", "Where Mn has a partly filled d or f shell, its levels are less sure, since r²SCAN misplaces such a shell. That near the conduction-band bottom, and at so high a charge, (0/−2) may not lie in the gap at all, given the error of the correction for the cell's size.", "With the Fermi level at the valence-band top, the formation energy is 2.10 eV at a charge of +2 and 11.54 eV at −4. By these runs those charges are never stable, and in a larger cell the defect may not keep them.", "Elemental Mn is taken as antiferromagnetic, body-centred cubic δ-Mn. That came out below α-Mn, the real form at room temperature, in the collinear magnetic orders that we calculated. With the Fermi level less than 0.17 eV above the valence-band top its energy is below zero, so it would form until it had pushed the Fermi level back.", "At a charge of −3, where it isn't stable, the last carriers may be the band's own, which only so small a cell holds near the defect. The size correction reaches 1.5 eV, so the energy at a charge of −3 is less sure. The level (0/−2) lies inside r²SCAN's own conduction band, and would leave the gap if it moved with that edge to HSE06's. By this method, the last two electrons at a charge of −2 leave the spin as it was, and this Mn's bonds about as long. So they may be a pair that the perfect crystal would trap too, which wasn't calculated, and that charge may not be the defect's own. Only the nearest neighbours are listed, so longer bonds may be left out."]}, "run_times": {"this_property": ["Our DFT code, r²SCAN single point (16 atoms, 36 k-points): 21 s on 4 vCPUs (AMD EPYC).", "Our DFT code, HSE06 single point with band energies (16 atoms, 54 k-points, bands at 4 k-points): 3.0 min on 32 vCPUs (AMD EPYC).", "Our DFT code, r²SCAN single point with band energies (16 atoms, 64 k-points, bands at 4 k-points): 13 s on 16 vCPUs (AMD EPYC).", "Our DFT code, r²SCAN DFPT Γ-point phonons, permittivity and Born charges with their ground state (16 atoms, 54 k-points, further k-points of its own for the field's response): 3.4 min on 16 vCPUs (AMD EPYC).", "pydefect, finite-size charge corrections, 65 runs: 2 to 4 s each on 4 vCPUs, summing to 2.4 min.", "Its runs, timed or not, include those on the perfect crystal, and any on an element, but not those behind its hull of competing phases."]}}